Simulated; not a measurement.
{"formula": "Ba3SrSi2", "space_group": "Pmc2_1", "property": "effective masses", "method": {"name": "r²SCAN without spin–orbit coupling or phonons, as the bare bands' conductivity masses, averaged over each edge's carriers at 300 K", "program": "The DFT code and BoltzTraP2 26.3.1", "known_error": "In our tests against HSE06 with spin–orbit coupling, r²SCAN's mean masses were 8% off for the electrons of 12 semiconductors and 13% off for the holes of nine, which were mostly too light."}, "notes": ["A carrier's mass is the harmonic mean over directions.", "The distance to the next band is the least at one k-point, among the states within 0.1 eV of the edge."], "caution": "The crystal's structure or ground state is in some doubt; see the notes after the results.", "structure": {"cell": {"a": 5.372, "b": 10.114, "c": 8.278}, "sites": [["Ba", "2a", 0, 0.0798, 0], ["Ba", "2a", 0, 0.3345, 0.3673], ["Ba", "2b", 0.5, 0.1685, 0.6642], ["Sr", "2b", 0.5, 0.4166, 0.0308], ["Si", "2a", 0, 0.3514, 0.7741], ["Si", "2b", 0.5, 0.1528, 0.2586]], "relaxed_in": "r²SCAN", "starting_structure": "a calculated one from the Alexandria database"}, "values": {"electron_mass_mₑ": 0.61, "electron_masses_by_direction_mₑ": {"along c": 0.52, "along a": 0.55, "along b": 0.87}, "electron_density_of_states_mass_mₑ": 0.6, "effective_density_of_conduction_states_at_300_K_per_cm3": 1.2e+19, "conduction_bottom_at": "Γ", "distance_to_the_next_conduction_band_eV": 0.53, "hole_mass_mₑ": 0.82, "hole_masses_by_direction_mₑ": {"along a": 0.46, "along b": 1.2, "along c": 1.6}, "hole_density_of_states_mass_mₑ": 1.0, "effective_density_of_valence_states_at_300_K_per_cm3": 2.5e+19, "valence_top_at": "Γ", "distance_to_the_next_valence_band_eV": 0.13}, "ground_state": {"method": "r²SCAN", "program": "dft", "energy_above_hull_meV_per_atom": 34, "magnetic_order": "none"}, "notes_on_the_results": {"notes": ["The remaining notes are on the crystal's structure and ground state.", "In r²SCAN, a gap as narrow as this crystal's is often half the real one, or less."]}, "run_times": {"this_property": ["r²SCAN single point with band energies (12 atoms, 48 k-points, bands at 30 k-points): 41 s on 4 vCPUs (AMD EPYC).", "r²SCAN single point with band energies, 5 runs (12 atoms, 48 k-points): from 19 s (bands at 89 k-points) to 34 s (bands at 320 k-points) on 16 vCPUs (AMD EPYC), summing to 2.1 min.", "BoltzTraP2, band interpolation and Boltzmann transport (12 atoms, 7 bands, 469 irreducible k-points): 10 s on 4 vCPUs (AMD EPYC).", "Together these used 36 vCPU-minutes."]}}